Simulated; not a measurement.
{"formula": "C16H18Cu3N2O18P4", "space_group": "P-1", "property": "orbital make-up of the electronic states", "method": {"name": "r²SCAN+rVV10, with Löwdin's projections of the states", "program": "our DFT code", "known_error": "In our tests on 61 crystals, our DFT code and VASP agreed within 0.05 eV on a centre and 1 point on a share nine times in ten, but another choice of orbitals often changes a share by 10 to 60% of itself, and typically moves a centre by 0.1 eV, or by 0.3 for an early metal's d and 0.7 for a metal's p."}, "notes": ["Our DFT code projects the states on free atoms' orbitals, made orthogonal by Löwdin's method, and our own script averages over energy, so counts and shares are approximate.", "A shell's centre is the mean energy of the middle 80% of its filled states, over all its element's atoms, and its marks are the means around their 10% and 90% points. Its count includes its share of the bonds, so a formally empty shell has one too.", "Energies are from the valence-band top, and states are counted down to −12 eV. A shell may have gaps between its marks, so its centre is a mean and needn't be a level. Weight in a distant band can pull a mark far out, and the centre too.", "The shares of the highest filled and the lowest empty state are means over any states that are degenerate with them. Those within 0.3 eV can differ, since a flatter band nearby can outweigh that state.", "The rest of the states lies in shells that aren't named, such as most elements' outer s, or in no orbital, as between the atoms. Most metals' empty p shells aren't projected on, so their neighbours' counts and shares take in part of that weight.", "The remaining notes are on the crystal's structure and ground state.", "r²SCAN binds monovalent Cu in oxides too weakly against divalent Cu and the metal, by about 0.1 eV for each Cu atom in our test against measurement. So it makes Cu₂O unstable against CuO and Cu, though the real one is stable.", "Without a U, the gap in r²SCAN+rVV10 of a compound with moments on an open d shell can be several times too narrow.", "r²SCAN+rVV10 can choose the wrong magnetic order, or give one to a crystal that really has none."], "caution": "Some of these results are doubtful; see the notes after them.", "values": {"filled_shells": {"N 2p": {"electrons_per_atom": 3.5, "centre_eV": -6.96, "lower_mark_eV": -11.4, "upper_mark_eV": -2.7}, "H 1s": {"electrons_per_atom": 0.6, "centre_eV": -6.36, "lower_mark_eV": -10.5, "upper_mark_eV": -3.4}, "Cu 3d": {"electrons_per_atom": 9.2, "centre_eV": -1.89, "lower_mark_eV": -4.4, "upper_mark_eV": -0.5}, "C 2p": {"electrons_per_atom": 2.7, "centre_eV": -5.38, "lower_mark_eV": -10.3, "upper_mark_eV": -1.6}, "P 3p": {"electrons_per_atom": 1.3, "centre_eV": -5.91, "lower_mark_eV": -9.5, "upper_mark_eV": -2.4}, "O 2p": {"electrons_per_atom": 4.9, "centre_eV": -3.71, "lower_mark_eV": -7.7, "upper_mark_eV": -1.0}}, "shares_within_0.3_eV_of_the_valence_band_top_percent": {"Cu 3d": 45, "O 2p": 44, "C 2p": 4, "P 3p": 1, "the rest": 5}, "shares_within_0.3_eV_of_the_conduction_band_bottom_percent": {"Cu 3d": 65, "O 2p": 27, "P 3p": 1, "C 2p": 1, "the rest": 6}, "shares_of_the_highest_filled_state_percent": {"Cu 3d": 54, "O 2p": 38, "C 2p": 3, "the rest": 5}, "shares_of_the_lowest_empty_state_percent": {"Cu 3d": 66, "O 2p": 27, "C 2p": 1, "P 3p": 1, "the rest": 5}}, "structure": {"cell": {"a": 8.381, "b": 8.936, "c": 9.492, "alpha": 110.01, "beta": 101.42, "gamma": 108.92}, "sites": [["N", "2i", 0.3122, 0.542, 0.9875], ["H", "2i", 0.1334, 0.5157, 0.6103], ["H", "2i", 0.123, 0.3937, 0.0537], ["H", "2i", 0.1776, 0.6586, 0.2982], ["H", "2i", 0.2818, 0.4314, 0.8842], ["H", "2i", 0.1589, 0.9006, 0.4754], ["H", "2i", 0.3571, 0.9895, 0.9353], ["H", "2i", 0.4058, 0.9527, 0.3519], ["H", "2i", 0.4294, 0.878, 0.7859], ["H", "2i", 0.4963, 0.3074, 0.0739], ["Cu", "1a", 0, 0, 0], ["Cu", "2i", 0.2717, 0.25, 0.5262], ["C", "2i", 0.1998, 0.9131, 0.693], ["C", "2i", 0.2189, 0.5252, 0.085], ["C", "2i", 0.2517, 0.6723, 0.2187], ["C", "2i", 0.3817, 0.9804, 0.8247], ["C", "2i", 0.3804, 0.8349, 0.2492], ["C", "2i", 0.4383, 0.6962, 0.014], ["C", "2i", 0.4792, 0.4383, 0.4128], ["C", "2i", 0.4775, 0.8481, 0.1467], ["P", "2i", 0.0443, 0.7202, 0.7046], ["P", "2i", 0.1035, 0.0756, 0.7327], ["O", "2i", 0.0106, 0.7887, 0.8602], ["O", "2i", 0.0925, 0.0127, 0.38], ["O", "2i", 0.118, 0.3831, 0.4478], ["O", "2i", 0.1227, 0.1396, 0.9086], ["O", "2i", 0.1467, 0.6039, 0.7183], ["O", "2i", 0.2157, 0.234, 0.7103], ["O", "2i", 0.2249, 0.8627, 0.5433], ["O", "2i", 0.387, 0.2771, 0.3661], ["O", "2i", 0.4584, 0.4906, 0.67]], "relaxed_in": "r²SCAN+rVV10", "starting_structure": "a measured one from the Crystallography Open Database"}, "ground_state": {"method": "r²SCAN+rVV10", "program": "our DFT code", "energy_above_hull_meV_per_atom": 209, "magnetic_order": "antiferromagnetic"}, "notes_on_the_results": {"notes": ["What a shell has below the lowest energy that is counted, as in the 2s bands of N, O and F, is left out, so its count can be short. That limit may run through a band here, so the marks and centres of N 2p, H 1s and C 2p may depend on it."]}, "run_times": {"this_property": ["Our DFT code, r²SCAN+rVV10 single point with density of states (122 atoms, 36 k-points, 196-point k-mesh for the density of states, spin-polarised): 29 min on 16 vCPUs (AMD EPYC)."]}}